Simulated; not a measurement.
{"formula": "FeSb3", "space_group": "Im-3", "property": "magnetic ground state among collinear orders", "method": {"name": "r²SCAN", "program": "dft", "known_error": "On metals of V to Ni other than oxides and halides in our tests, it told rightly whether a magnet has a net moment or is an antiferromagnet in 82 of 96, made strong magnets' net moments 14% too large on average, and gave moments to 13 of 22 that have no magnetic order. Its competing phases and elements may have used any of our builds. Put on one zero, their energies agreed within 0.13 meV per atom in nine of ten, but about one magnetic run in fifty ended in another state."}, "notes": ["The moments are spins alone, and a site's is that within a sphere whose radius is about 0.4 of its atom's shortest bond.", "The values with spin–orbit coupling rest on a further run, with no atom moved and the spins started along c. All the others leave it out.", "r²SCAN puts the magnetic metals Cr, Fe and Co too low in energy beside many of their compounds, so one that has been made can seem unstable, most of all where that element is among its competing phases.", "Plain r²SCAN's moments in the antiferromagnetic metals that we tested were about right where the measured ones are large, but 1 to 2 μB too high where those are about 2 μB or less. Plain r²SCAN also gives moments, small or large, to many metals that have no magnetic order."], "caution": "Some of these results are doubtful; see the notes after them.", "values": {"magnetic_order": "antiferromagnetic", "kind_of_order_is_decided_in_this_method": true, "net_moment_μB_per_formula_unit": 0.0, "site_moments_μB": {"Fe": [1.7, -1.7]}, "with_spin_orbit": {"sizes_of_spin_moments_μB": {"Fe": 1.71}}, "without_it_on_the_same_k_points": {"sizes_of_spin_moments_μB": {"Fe": 1.7}}, "list_of_orders": [{"order": "the ground state's order (spins opposed in all of the Fe–Fe pairs at 4.59 Å)", "energy_meV_per_magnetic_atom": -39}, {"order": "spins opposed in 2/3 of the Fe–Fe pairs at 4.59 Å", "energy_meV_per_magnetic_atom": -18.6}, {"order": "spins opposed in half of the Fe–Fe pairs at 4.59 Å", "energy_meV_per_magnetic_atom": -13.3}, {"order": "spins opposed in 1/3 of the Fe–Fe pairs at 4.59 Å", "energy_meV_per_magnetic_atom": -9.0}, {"order": "parallel spins (1.3 μB on Fe)", "energy_meV_per_magnetic_atom": 0}]}, "structure": {"cell": {"a": 9.2}, "sites": [["Fe", "8c", 0.25, 0.25, 0.25], ["Sb", "24g", 0, 0.1575, 0.338]], "relaxed_in": "r²SCAN", "starting_structure": "a calculated one from the Materials Project"}, "ground_state": {"method": "r²SCAN", "program": "dft", "energy_above_hull_meV_per_atom": 49}, "notes_on_the_results": {"notes": ["By their coarse meshes of k-points, the list's energies can be several meV off.", "Spins are opposed in all of the Fe–Fe pairs at 4.60 Å and in none at 6.51 Å. The spins form alternating (111) layers, 2.7 Å apart.", "This is the lowest state found from ten collinear starts. The list's distances and energies, per Fe, are from rougher runs with fewer k-points, on the structure relaxed from parallel spins. With the two compared states relaxed and with the full k-points, this state lies 42 meV per Fe below parallel spins. The list leaves out the state without moments, which lies at +361.", "The ground state's bands, in r²SCAN, touch or overlap only slightly, and that functional can close a real gap."]}}